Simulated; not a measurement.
{"formula": "La3BC2Br2", "space_group": "Pnma", "property": "relaxed structure and formation energy", "method": {"name": "r²SCAN", "program": "dft", "known_error": "On compounds other than oxides and halides in our tests, it missed measured formation enthalpies by 0.06 eV per atom and volumes by 1.6% on average. Its competing phases and elements may have used any of our builds. Put on one zero, their energies agreed within 0.13 meV per atom in nine of ten, but about one magnetic run in fifty ended in another state."}, "notes": ["A learned potential took the relaxation's first steps, and DFT finished it. No distortion of lower symmetry was looked for, except any that an order of spins or orbitals brings, so the crystal may be unstable against one.", "The hull is built from a list of measured and predicted phases of these elements, in the same method. Most of those were relaxed by a learned potential and then loosely by DFT, which in a few left the potential's cell as it was.", "The states at the Fermi level are averaged over about 0.1 eV.", "A label such as La1 counts that element's sites, in the structure's order.", "Our list of phases has no other structure of this formula, so none was compared."], "structure": {"cell": {"a": 15.442, "b": 4.002, "c": 11.548}, "sites": [["La", "4c", 0.1371, 0.25, 0.1228], ["La", "4c", 0.3308, 0.25, 0.3005], ["La", "4c", 0.3394, 0.25, 0.9468], ["B", "4c", 0.2464, 0.25, 0.6245], ["C", "4c", 0.2685, 0.25, 0.4996], ["C", "4c", 0.2754, 0.25, 0.7473], ["Br", "4c", 0.0116, 0.25, 0.3653], ["Br", "4c", 0.0278, 0.25, 0.8848]], "relaxed_in": "r²SCAN", "before_relaxation": {"source": "a measured one from the Crystallography Open Database", "space_group": "Pnma", "cell": {"a": 15.323, "b": 3.973, "c": 11.567}, "sites": [["La", "4c", 0.136, 0.25, 0.1225], ["La", "4c", 0.3315, 0.25, 0.2997], ["La", "4c", 0.3411, 0.25, 0.9473], ["B", "4c", 0.2452, 0.25, 0.6246], ["C", "4c", 0.2682, 0.25, 0.5003], ["C", "4c", 0.276, 0.25, 0.7473], ["Br", "4c", 0.0089, 0.25, 0.3652], ["Br", "4c", 0.027, 0.25, 0.885]]}}, "values": {"formation_energy_eV_per_atom": -1.205, "energy_above_hull_meV_per_atom": 0, "cohesive_energy_eV_per_atom": 5.69, "band_gap_eV": 0.0, "states_at_fermi_level_per_eV_per_atom": 0.16, "unenhanced_sommerfeld_coefficient_mJ_per_K2_per_mol_of_atoms": 0.38, "density_g_per_cm3": 5.69, "volume_Å3_per_atom": 22.3, "magnetic_order": "none", "dimensions_of_bonding": 3, "is_polar": false, "nearest_neighbours_Å": {"B–C": 1.48, "La–C": 2.49, "La–B": 2.69, "La–Br": 3.12}, "neighbours": {"La1": "2 B at 2.69 Å, 4 C (2 at 2.81 and 2 at 2.86 Å), 4 Br (1 at 3.23, 2 at 3.24 and 1 at 3.41 Å) and 2 La at 3.63 and 3.73 Å", "La2": "3 C (1 at 2.49 and 2 at 2.66 Å), 2 B at 3.09 Å, 3 Br (2 at 3.12 and 1 at 3.39 Å) and 3 La (1 at 3.63 and 2 at 3.71 Å)", "La3": "3 C (1 at 2.51 and 2 at 2.67 Å), 2 B at 3.16 Å and 3 Br (2 at 3.19 and 1 at 3.43 Å)", "B": "2 C at 1.48 and 1.49 Å (149° apart) and 6 La (2 at 2.69, 2 at 3.09 and 2 at 3.16 Å)", "C1 and C2": "1 B at 1.48 to 1.49 Å and 5 La at 2.49 to 2.86 Å", "Br1": "5 La at 3.19 to 3.43 Å", "Br2": "5 La (2 at 3.12, 1 at 3.23 and 2 at 3.24 Å)"}, "lowest_mixture_of_other_formulas": [{"formula": "La9B3C6Br5", "space_group": "Pmmn", "share_of_atoms": 0.639, "formation_energy_eV_per_atom": -1.117, "structure_is_from": "the Materials Project"}, {"formula": "La3C2Br3", "space_group": "C222_1", "share_of_atoms": 0.278, "formation_energy_eV_per_atom": -1.513, "structure_is_from": "the Materials Project"}, {"formula": "LaB6", "space_group": "Pm-3m", "share_of_atoms": 0.049, "formation_energy_eV_per_atom": -0.628, "structure_is_from": "the Materials Project"}, {"formula": "La2C2Br", "space_group": "C2/c", "share_of_atoms": 0.035, "formation_energy_eV_per_atom": -1.046, "structure_is_by_analogy": true}], "energy_above_that_mixture_meV_per_atom": -4}, "measured": ["Measured at an unlisted temperature: a = 15.323 Å, b = 3.973 Å and c = 11.567 Å (Mattausch and Simon, Angewandte Chemie (Edition international) 34, 1633, 1995; COD 1535076). The relaxed volume is 1.4% larger. In the measured cell, the relaxed fractional coordinates put every atom within 0.05 Å of its measured place.", "Measured: volume 22.01 Å³/atom (diffraction)."], "notes_on_the_results": {"notes": ["Through its 4 C and 4 Br, La1 shares faces with 3 La, edges with 8 La, and corners with 7 La. Through its 3 C and 3 Br, La2 shares a face with 1 La, edges with 7 La, and corners with 7 La (La–Br/C–La 74 to 162°). Through its 3 C and 3 Br, La3 shares edges with 9 La, and corners with 6 La (La–Br/C–La 74 to 164°). That count leaves out B.", "The formation energy is relative to double hcp La, α-rhombohedral B, graphite and solid Br₂.", "The relaxed crystal is itself among the listed phases, one from the Materials Project, and the Materials Project or the COD lists a sample in its space group.", "No lower state came from starting with parallel spins."]}, "run_times": {"relaxation_and_ground_state": ["The learned potential PET-MAD, first guess at the structure, which DFT may not use (32 atoms): 13 s on 4 vCPUs (Intel Xeon).", "r²SCAN single point, 5 runs (32 atoms): from 33 s (12 k-points, spin-polarised) to 1.8 min (144 k-points) on 4 vCPUs, summing to 5.3 min.", "r²SCAN relaxation (32 atoms, 60 k-points, 6 steps): 25 s on 16 vCPUs (AMD EPYC).", "r²SCAN single point with band energies (32 atoms, 72 k-points, bands at 84 k-points): 4.8 min on 4 vCPUs (Intel Xeon Platinum 8259CL).", "Together these used 48 vCPU-minutes."]}}